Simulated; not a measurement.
{"material": "Hf0.5Zr0.5O2 with Lu on 6.25% of the cation sites and compensating vacancies on 1.56% of the O sites, as a (001) film at -2% biaxial strain", "wanted": "its permittivity, stiffness and piezoelectric constants", "series": ["Hf0.5Zr0.5O2 with 2 X on cation sites and 1 anion vacancy, in a cell of 32 formula units, as a (001) film at -2% strain: the element X changes", "Hf0.5Zr0.5O2 with 2 Lu on cation sites and 1 anion vacancy, in a cell of 32 formula units, as a (001) film: the strain changes", "Fluorite oxides with 2 Lu on cation sites and 1 anion vacancy, in a cell of 32 formula units, as a (001) film at -2% strain: the host changes"], "method": "Plane-wave PAW DFT in our DFT code, at 0 K, in a neutral periodic cell of 32 formula units, Hf15Zr15Lu2O63, with a smooth cutoff centred at 570 eV (510 in HSE06). Structures were searched with the learned potential PET-MAD, and relaxed on the forces of r²SCAN+rVV10. The cations are in one fixed quasi-random arrangement. Vacancies and guest anions are on the lowest sites that a search of each stress-free phase found. The search for the tetragonal phase leans against forms in which Hf and Zr lose their eighth bond, so such a form can lie lower. The film is a bulk cell with no surfaces, whose plane is held at this strain from the same composition's stress-free polar phase (positive is tensile). It can stretch and shear out of that plane. The other phases are clamped to that plane, each in the lowest of the orientations that fit it best. One that wasn't found may last in an orientation that fits less well. Values in r²SCAN, PBEsol and LDA are each relaxed again in that functional, on its own lattice. Gaps are between the last filled and the first empty level on four k-points that include Γ, after a search for lower electronic states, and HSE06's are on the r²SCAN+rVV10 structures. Optical permittivities and Born charges are by perturbation theory, on k-points that our DFT code refines. The ions' harmonic response, the stiffness and the Berry phases are by finite differences on the k-point (¼, ¼, ¼).", "definitions": "Permittivities are relative and at fixed strain, stiffnesses are at fixed field, and piezoelectric constants are the proper ones. All are those of one domain, with no part from moving walls, hopping defects or a change of phase. Axes 1, 2 and 3 are x, y and z, which lie along or near each cell's a, b and c. In the polar phase a is the long axis, and c points along the polarisation as counted from the fluorite structure. The tetragonal phase has a cell like the fluorite's, and its fourfold axis is that of its largest shift, which is usually a. d33f is along the normal of the film, with the plane across it clamped. A mean is a third of the trace. Stiffnesses are the slopes of the stress in the strained state, and C13 is that of σ3. The effective polar frequency is that at which one vibration with all the Born charges' strength would give the ions' part of the permittivity. The shifts are means along axis 3, for a field or a strain along it, and linearity is tested only there. Coordinations are Hoppe's effective ones.", "known_errors": ["Mean errors of r²SCAN+rVV10 against measurements at room temperature, with marks that were set beforehand: monoclinic and polar fluorites' static permittivity, 17% on 4 values (mark 25%); bulk yttria-stabilised zirconia's static permittivity, 21% on 4 values (mark 20%) and 44% on 1 change with doping, which misses; doped tetragonal and cubic films' static permittivity, 41% on 6 values (mark 25%), which misses; yttria-stabilised zirconia's optical permittivity, 9% on 1 value (mark 10%).", "For HfO2 and its alloys alone, the sizes were off by these amounts: static permittivity −31 to +145% (8 values).", "For ZrO2 and its alloys alone, the sizes were off by these amounts: static permittivity −11 to +27% (6 values); optical permittivity +9% (1 value).", "Laboratories differ by up to about half on these permittivities. Stiffnesses, piezoelectric constants, strained films and uncompensated vacancies weren't checked against measurements.", "Against denser k-meshes, in one or two doped cells, the semilocal permittivities, stiffnesses and e33 moved by 0.2% at most, and the shears' e by under 2%, but the one k-point splits tetragonal HfO2's two equal principal values by up to 6%.", "In 16 polar cells VASP, along our DFT code's patterns of shifts, differed on average by 2.9% in the ions' part of ε33, 3.7% in e33 and 0.6% in C33.", "In 3 doped hafnias, the standard deviation between two or three quasi-random arrangements was 0 to 2% in the monoclinic phase's mean static permittivity, 1 to 5% in the polar one's, 18 to 39% in the tetragonal one's and 7 to 43% in e33.", "In 5 doped zirconias, the standard deviation between two or three quasi-random arrangements was 0 to 1% in the monoclinic phase's mean static permittivity, 1 to 10% in the polar one's, 2 to 7% in the tetragonal one's and 3 to 32% in e33."], "phases": {"polar orthorhombic (Pca2₁)": {"mean_static_permittivity": {"r²SCAN+rVV10": 21.3, "r²SCAN": 21.7, "PBEsol": 22.4, "LDA": 21.5}, "static_permittivity_normal_to_the_film": {"r²SCAN+rVV10": 23.6, "r²SCAN": 24.0, "PBEsol": 24.4, "LDA": 23.6}, "static_permittivity_11_22_33": {"r²SCAN+rVV10": [18.4, 21.7, 23.6], "r²SCAN": [18.9, 22.3, 24.0], "PBEsol": [19.5, 23.4, 24.4], "LDA": [18.6, 22.4, 23.6]}, "mean_optical_permittivity": {"r²SCAN+rVV10": 4.84, "r²SCAN": 4.82, "PBEsol": 5.26, "LDA": 5.27}, "e33_C_per_m2": {"r²SCAN+rVV10": -0.79, "r²SCAN": -0.59, "PBEsol": -0.71, "LDA": -0.93}, "e31_C_per_m2": {"r²SCAN+rVV10": -0.55, "r²SCAN": -0.67, "PBEsol": -0.52, "LDA": -0.3}, "e32_C_per_m2": {"r²SCAN+rVV10": -1.62, "r²SCAN": -1.53, "PBEsol": -1.52, "LDA": -1.57}, "e15_C_per_m2": {"r²SCAN+rVV10": 0.02, "r²SCAN": -0.01, "PBEsol": 0.01, "LDA": 0.07}, "e24_C_per_m2": {"r²SCAN+rVV10": 0.79, "r²SCAN": 0.79, "PBEsol": 0.84, "LDA": 0.88}, "d33f_pm_per_V": {"r²SCAN+rVV10": -1.92, "r²SCAN": -1.43, "PBEsol": -1.78, "LDA": -2.23}, "C11_C22_C33_GPa": {"r²SCAN+rVV10": [441, 398, 419], "r²SCAN": [430, 400, 420], "PBEsol": [423, 383, 404], "LDA": [449, 401, 423]}, "C23_C13_C12_GPa": {"r²SCAN+rVV10": [150, 143, 201], "r²SCAN": [149, 137, 193], "PBEsol": [147, 141, 195], "LDA": [156, 157, 214]}, "C44_C55_C66_GPa": {"r²SCAN+rVV10": [90, 94, 136], "r²SCAN": [89, 90, 133], "PBEsol": [83, 88, 129], "LDA": [87, 94, 137]}, "gap_eV": {"r²SCAN+rVV10": 3.77, "r²SCAN": 3.86, "PBEsol": 3.37, "LDA": 3.32, "HSE06": 4.92}, "lattice_constants_A": {"r²SCAN+rVV10": [5.15, 4.95, 5.155], "r²SCAN": [5.166, 4.96, 5.168], "PBEsol": [5.143, 4.944, 5.15], "LDA": [5.097, 4.907, 5.111]}, "what_explains_them_in_r²SCAN+rVV10": {"angles_deg": [89.7, 89.9, 90.0], "volume_per_cation_site_A3": 32.85, "density_g_per_cm3": 8.535, "by_element": {"Lu": {"coordination": 6.3, "bond_A": 2.198, "bader_charge_e": 2.2, "mean_born_charge_e": 3.87, "shift_against_O_pm_per_MV_per_cm": 0.94, "shift_against_O_pm_per_percent_of_strain": -1.1}, "Hf": {"coordination": 6.7, "bond_A": 2.115, "bader_charge_e": 2.72, "mean_born_charge_e": 5.22, "shift_against_O_pm_per_MV_per_cm": 0.74, "shift_against_O_pm_per_percent_of_strain": -0.75}, "Zr": {"coordination": 6.7, "bond_A": 2.127, "bader_charge_e": 2.68, "mean_born_charge_e": 5.31, "shift_against_O_pm_per_MV_per_cm": 0.78, "shift_against_O_pm_per_percent_of_strain": -0.73}, "O": {"coordination": 3.4, "bond_A": 2.122, "bader_charge_e": -1.36, "mean_born_charge_e": -2.63}}, "mean_stress_in_the_plane_GPa": -9.8, "anions'_mean_polar_shift_A": 0.285, "vacancies'_and_guest_anions'_sites": [{"what": "anion vacancy", "bonded_sites": ["Hf", "Lu", "Zr"], "nearest_dopant_A": 2.0}], "effective_polar_frequency_per_cm": 322, "ions'_part_of_the_permittivity_33": {"linear": 18.8, "between fields of ±1 MV/cm": 18.8}, "with_the_ions_clamped": {"e33_C_per_m2": 0.64, "C33_GPa": 452}, "ions'_part_of_e33_C_per_m2": {"linear": -1.44, "between strains of ±0.5%": -1.44}}}, "tetragonal (P4₂/nmc)": {"orientation": "It has its fourfold axis in the film's plane.", "mean_static_permittivity": {"r²SCAN+rVV10": 36.1, "r²SCAN": 40.2, "PBEsol": 39.0, "LDA": 33.9}, "static_permittivity_normal_to_the_film": {"r²SCAN+rVV10": 46.4, "r²SCAN": 53.1, "PBEsol": 49.9, "LDA": 41.0}, "static_permittivity's_principal_values": {"r²SCAN+rVV10": [20.0, 41.3, 47.1], "r²SCAN": [19.9, 46.6, 54.1], "PBEsol": [21.5, 44.6, 50.8], "LDA": [21.7, 38.0, 41.8]}, "mean_optical_permittivity": {"r²SCAN+rVV10": 4.9, "r²SCAN": 4.87, "PBEsol": 5.34, "LDA": 5.36}, "gap_eV": {"r²SCAN+rVV10": 4.43, "r²SCAN": 4.48, "PBEsol": 3.91, "LDA": 3.84, "HSE06": 5.67}, "lattice_constants_A": {"r²SCAN+rVV10": [5.15, 4.95, 5.117], "r²SCAN": [5.166, 4.96, 5.131], "PBEsol": [5.143, 4.944, 5.11], "LDA": [5.097, 4.907, 5.066]}, "share_of_Hf_and_Zr_with_eight_bonds_of_those_that_vacancies_allow": {"r²SCAN+rVV10": 0.99, "r²SCAN": 0.99, "PBEsol": 0.99, "LDA": 0.99}, "what_explains_them_in_r²SCAN+rVV10": {"angles_deg": [90.3, 89.8, 90.0], "volume_per_cation_site_A3": 32.61, "density_g_per_cm3": 8.599, "by_element": {"Lu": {"bond_A": 2.269, "bader_charge_e": 2.23, "mean_born_charge_e": 3.95, "shift_against_O_pm_per_MV_per_cm": 1.5}, "Hf": {"coordination": 6.7, "bond_A": 2.129, "bader_charge_e": 2.73, "mean_born_charge_e": 5.29, "shift_against_O_pm_per_MV_per_cm": 1.61}, "Zr": {"coordination": 7.0, "bond_A": 2.153, "bader_charge_e": 2.7, "mean_born_charge_e": 5.41, "shift_against_O_pm_per_MV_per_cm": 1.53}, "O": {"coordination": 3.5, "bond_A": 2.148, "bader_charge_e": -1.36, "mean_born_charge_e": -2.67}}, "mean_stress_in_the_plane_GPa": -7.2, "anions'_mean_tetragonal_shift_along_a_b_c_A": [0.21, 0.01, 0.05], "vacancies'_and_guest_anions'_sites": [{"what": "anion vacancy", "bonded_sites": ["Hf", "Hf", "Zr", "Zr"], "nearest_dopant_A": 4.0}], "effective_polar_frequency_per_cm": 235, "ions'_part_of_the_permittivity_33": {"linear": 41.3, "between fields of ±1 MV/cm": 41.5}}}, "monoclinic (P2₁/c)": {"orientation": "It has its long axis (when stress-free) along the film's normal and its twofold axis in the film's plane.", "mean_static_permittivity": {"r²SCAN+rVV10": 17.3, "r²SCAN": 17.7, "PBEsol": 18.1, "LDA": 17.3}, "static_permittivity_normal_to_the_film": {"r²SCAN+rVV10": 15.1, "r²SCAN": 15.4, "PBEsol": 15.7, "LDA": 14.9}, "static_permittivity's_principal_values": {"r²SCAN+rVV10": [14.8, 18.3, 18.8], "r²SCAN": [15.0, 18.8, 19.2], "PBEsol": [15.4, 19.2, 19.8], "LDA": [14.8, 18.2, 19.0]}, "mean_optical_permittivity": {"r²SCAN+rVV10": 4.7, "r²SCAN": 4.67, "PBEsol": 5.1, "LDA": 5.11}, "gap_eV": {"r²SCAN+rVV10": 3.91, "r²SCAN": 3.98, "PBEsol": 3.5, "LDA": 3.44, "HSE06": 5.08}, "lattice_constants_A": {"r²SCAN+rVV10": [5.15, 4.95, 5.366], "r²SCAN": [5.166, 4.96, 5.398], "PBEsol": [5.143, 4.944, 5.372], "LDA": [5.097, 4.907, 5.323]}, "what_explains_them_in_r²SCAN+rVV10": {"angles_deg": [97.8, 90.0, 90.0], "volume_per_cation_site_A3": 33.88, "density_g_per_cm3": 8.277, "by_element": {"Lu": {"coordination": 6.3, "bond_A": 2.183, "bader_charge_e": 2.19, "mean_born_charge_e": 3.79, "shift_against_O_pm_per_MV_per_cm": 0.42}, "Hf": {"coordination": 6.6, "bond_A": 2.107, "bader_charge_e": 2.71, "mean_born_charge_e": 5.15, "shift_against_O_pm_per_MV_per_cm": 0.42}, "Zr": {"coordination": 6.6, "bond_A": 2.12, "bader_charge_e": 2.67, "mean_born_charge_e": 5.25, "shift_against_O_pm_per_MV_per_cm": 0.42}, "O": {"coordination": 3.4, "bond_A": 2.117, "bader_charge_e": -1.35, "mean_born_charge_e": -2.6}}, "mean_stress_in_the_plane_GPa": -9.5, "vacancies'_and_guest_anions'_sites": [{"what": "anion vacancy", "bonded_sites": ["Hf", "Lu", "Zr"], "nearest_dopant_A": 2.0}], "effective_polar_frequency_per_cm": 363, "ions'_part_of_the_permittivity_33": {"linear": 10.6, "between fields of ±1 MV/cm": 10.6}}}}, "changes": {"from": "Hf0.5Zr0.5O2 with Lu on 6.25% of the cation sites and compensating vacancies on 1.56% of the O sites, as a (001) film at 0% biaxial strain", "the polar phase's static permittivity normal to the film": {"r²SCAN+rVV10": -0.5, "r²SCAN": -0.8, "PBEsol": -0.5, "LDA": 0.0, "methods_agree_on_the_sign": "too close to tell"}, "the polar phase's e33, in C/m²": {"r²SCAN+rVV10": 0.55, "r²SCAN": 0.59, "PBEsol": 0.55, "LDA": 0.51, "methods_agree_on_the_sign": "yes"}, "the polar phase's d33 with its plane clamped, in pm/V": {"r²SCAN+rVV10": 1.58, "r²SCAN": 1.64, "PBEsol": 1.64, "LDA": 1.53, "methods_agree_on_the_sign": "yes"}, "the tetragonal phase's static permittivity normal to the film, with its fourfold axis in the film's plane": {"LDA": -16.7, "methods_agree_on_the_sign": "no", "note": "In at least one method the other case's tetragonal cell is far from its pure phase."}, "the monoclinic phase's static permittivity normal to the film, with its long axis (when stress-free) along the film's normal and its twofold axis in the film's plane": {"r²SCAN+rVV10": -0.3, "r²SCAN": -0.4, "PBEsol": -0.4, "LDA": -0.3, "methods_agree_on_the_sign": "yes"}}, "r²SCAN+rVV10_structure_of_the_polar_phase": {"cell_A": [[10.3, 0.0, 0.0], [0.0, 9.899, 0.0], [0.018, 0.06, 10.311]], "fractional_positions": {"Lu": "0.9860 0.9937 0.9976; 0.7685 0.4815 0.7407", "Hf": "0.9834 0.9892 0.5020; 0.0188 0.7605 0.2511; 0.9846 0.4892 0.4971; 0.0168 0.2587 0.7503; 0.7344 0.7586 0.4983; 0.7337 0.2568 0.4986; 0.4992 0.7642 0.7400; 0.5150 0.7598 0.2487; 0.4861 0.4898 0.0026; 0.4857 0.4876 0.5026; 0.5176 0.2590 0.7520; 0.2664 0.9900 0.2478; 0.2330 0.7596 0.0006; 0.2311 0.7588 0.4981; 0.2327 0.2619 0.0031", "Zr": "0.0159 0.7578 0.7515; 0.9836 0.4907 0.0000; 0.0181 0.2588 0.2493; 0.7649 0.9873 0.7478; 0.7686 0.9928 0.2543; 0.7409 0.7664 0.0166; 0.7668 0.4909 0.2524; 0.7354 0.2596 0.0024; 0.4843 0.9913 0.9957; 0.4836 0.9933 0.4968; 0.5156 0.2598 0.2501; 0.2599 0.9931 0.7496; 0.2684 0.4887 0.7510; 0.2677 0.4919 0.2512; 0.2332 0.2586 0.5001", "O": "0.8615 0.8493 0.8743; 0.8791 0.8477 0.6245; 0.8719 0.8512 0.3780; 0.8797 0.8511 0.1332; 0.9226 0.5964 0.8251; 0.8193 0.5869 0.5551; 0.9385 0.5865 0.3142; 0.8125 0.5868 0.0660; 0.8751 0.3439 0.8759; 0.8826 0.3479 0.6217; 0.8689 0.3522 0.3756; 0.8818 0.3566 0.1265; 0.9338 0.0837 0.8012; 0.8117 0.0819 0.5622; 0.9367 0.0881 0.3225; 0.8124 0.0919 0.0769; 0.6181 0.8607 0.8707; 0.6268 0.8917 0.6236; 0.6179 0.8932 0.3750; 0.6303 0.9011 0.1262; 0.5785 0.6491 0.5892; 0.6853 0.6641 0.3179; 0.5697 0.6600 0.0701; 0.6192 0.3969 0.8761; 0.6274 0.3858 0.6204; 0.6195 0.3971 0.3758; 0.6310 0.3963 0.1264; 0.6796 0.1521 0.8258; 0.5657 0.1570 0.5722; 0.6830 0.1617 0.3217; 0.5619 0.1624 0.0673; 0.3637 0.8533 0.8714; 0.3760 0.8546 0.6194; 0.3674 0.8518 0.3714; 0.3837 0.8530 0.1213; 0.4489 0.5894 0.8220; 0.3238 0.5934 0.5730; 0.4375 0.5902 0.3237; 0.3192 0.5903 0.0688; 0.3714 0.3527 0.8756; 0.3822 0.3520 0.6260; 0.3710 0.3546 0.3769; 0.3807 0.3535 0.1254; 0.4360 0.0830 0.8126; 0.3141 0.0878 0.5663; 0.4355 0.0867 0.3157; 0.3163 0.0868 0.0649; 0.1202 0.8904 0.8710; 0.1296 0.8950 0.6222; 0.1193 0.8978 0.3754; 0.1364 0.8920 0.1280; 0.1861 0.6566 0.8207; 0.0689 0.6575 0.5693; 0.1857 0.6615 0.3210; 0.0646 0.6631 0.0688; 0.1204 0.3970 0.8752; 0.1319 0.3968 0.6261; 0.1202 0.3965 0.3750; 0.1335 0.4022 0.1256; 0.1839 0.1622 0.8230; 0.0656 0.1603 0.5687; 0.1882 0.1616 0.3173; 0.0696 0.1698 0.0730"}}, "run_times": ["one phase's search with PET-MAD, and its r²SCAN+rVV10 relaxations in our DFT code, 6 runs (95 atoms): 791 to 2,570 s each on 4 vCPUs (AMD EPYC).", "one phase's r²SCAN+rVV10 relaxations in our DFT code as a clamped film, with starts and steps from PET-MAD, 3 runs (95 atoms): 270 to 555 s each on 8 vCPUs (Intel Xeon).", "r²SCAN+rVV10 relaxations and responses to fields and strains, for 3 phases, in our DFT code (95 atoms): 3,410 s on 16 vCPUs (Intel Xeon).", "the phases relaxed again in r²SCAN, in our DFT code, with steps from PET-MAD (95 atoms): 174 s on 8 vCPUs (Intel Xeon).", "r²SCAN relaxations and responses to fields and strains, for 3 phases, in our DFT code (95 atoms): 1,798 s on 16 vCPUs (AMD EPYC).", "the phases relaxed again in PBEsol, in our DFT code, with steps from PET-MAD (95 atoms): 245 s on 8 vCPUs (Intel Xeon).", "PBEsol relaxations and responses to fields and strains, for 3 phases, in our DFT code (95 atoms): 1,271 s on 16 vCPUs (AMD EPYC).", "the phases relaxed again in LDA, in our DFT code, with steps from PET-MAD (95 atoms): 283 s on 8 vCPUs (Intel Xeon).", "LDA relaxations and responses to fields and strains, for 3 phases, in our DFT code (95 atoms): 1,836 s on 16 vCPUs (Intel Xeon).", "HSE06 single points in our DFT code, with a search for lower electronic states (95 atoms): 882 s on 16 vCPUs (AMD EPYC)."]}